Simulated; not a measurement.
{"formula": "Zn2Te2O7", "space_group": "P1", "property": "relaxed structure and formation energy", "method": {"name": "r²SCAN", "program": "our DFT code", "known_error": "On oxides and halides in our tests, it missed measured formation enthalpies by 0.07 eV per atom and volumes by 1% on average. Its competing phases and elements may have used any of our builds. Put on one zero, their energies agreed within 0.13 meV per atom in nine of ten, but about one magnetic run in fifty ended in another state."}, "notes": ["A learned potential took the relaxation's first steps, and DFT finished it. No distortion of lower symmetry was looked for, except any that an order of spins or orbitals brings, so the crystal may be unstable against one.", "The values with spin–orbit coupling rest on a further run, with no atom moved. All the others leave it out. In our tests on six compounds, our DFT code and VASP differed by 0.01 eV per atom on average in the coupling's effect on the formation energy.", "The hull is built from a list of measured and predicted phases of these elements, in the same method. Most of those were relaxed by a learned potential and then loosely by DFT, which in a few left the potential's cell as it was.", "A label such as Zn1 counts that element's sites, in the structure's order.", "The formation energy is relative to hcp Zn, trigonal Te and O₂ molecules.", "Our list of phases has no other structure of this formula, so none was compared.", "The gap of an oxide of Zn, Cd, In or tetravalent Sn in r²SCAN is often half the real one."], "structure": {"cell": {"a": 5.265, "b": 5.354, "c": 10.575, "alpha": 97.47, "beta": 90.92, "gamma": 93.47}, "sites": [["Zn", "1a", 0, 0, 0], ["Zn", "1a", 0.1042, 0.6268, 0.2624], ["Zn", "1a", 0.4965, 0.0286, 0.7949], ["Zn", "1a", 0.6152, 0.7239, 0.4783], ["Te", "1a", 0.194, 0.0957, 0.514], ["Te", "1a", 0.4019, 0.5307, 0.0059], ["Te", "1a", 0.6158, 0.22, 0.2589], ["Te", "1a", 0.9386, 0.5652, 0.7526], ["O", "1a", 0.1096, 0.2694, 0.679], ["O", "1a", 0.1253, 0.7158, 0.0823], ["O", "1a", 0.2549, 0.6762, 0.8399], ["O", "1a", 0.273, 0.2083, 0.9313], ["O", "1a", 0.3136, 0.8567, 0.3794], ["O", "1a", 0.3415, 0.3788, 0.1802], ["O", "1a", 0.3695, 0.3622, 0.4509], ["O", "1a", 0.4174, 0.9348, 0.6151], ["O", "1a", 0.7026, 0.3593, 0.8222], ["O", "1a", 0.7766, 0.5379, 0.3232], ["O", "1a", 0.7936, 0.8501, 0.8486], ["O", "1a", 0.7872, 0.2118, 0.1036], ["O", "1a", 0.866, 0.0558, 0.4468], ["O", "1a", 0.8978, 0.6748, 0.5978]], "relaxed_in": "r²SCAN", "before_relaxation": {"source": "a calculated one from the Alexandria database", "space_group": "P1", "cell": {"a": 5.373, "b": 5.478, "c": 10.673, "alpha": 97.23, "beta": 90.41, "gamma": 92.94}, "sites": [["Zn", "1a", 0, 0, 0], ["Zn", "1a", 0.1147, 0.6389, 0.2662], ["Zn", "1a", 0.4986, 0.0398, 0.7937], ["Zn", "1a", 0.6234, 0.7494, 0.4766], ["Te", "1a", 0.1959, 0.113, 0.5119], ["Te", "1a", 0.3962, 0.5316, 0.0032], ["Te", "1a", 0.625, 0.239, 0.2632], ["Te", "1a", 0.9309, 0.5744, 0.7523], ["O", "1a", 0.0981, 0.2762, 0.6774], ["O", "1a", 0.1247, 0.7182, 0.0826], ["O", "1a", 0.2443, 0.6795, 0.8378], ["O", "1a", 0.272, 0.2096, 0.9316], ["O", "1a", 0.3243, 0.877, 0.3767], ["O", "1a", 0.3523, 0.3942, 0.1811], ["O", "1a", 0.3668, 0.379, 0.4493], ["O", "1a", 0.4193, 0.9534, 0.6135], ["O", "1a", 0.6963, 0.3699, 0.8226], ["O", "1a", 0.7838, 0.5548, 0.3241], ["O", "1a", 0.7837, 0.855, 0.8519], ["O", "1a", 0.7969, 0.216, 0.1075], ["O", "1a", 0.873, 0.0676, 0.4404], ["O", "1a", 0.8952, 0.6901, 0.5981]]}}, "values": {"formation_energy_eV_per_atom": -1.215, "energy_above_hull_meV_per_atom": 85, "cohesive_energy_eV_per_atom": 3.7, "band_gap_eV": 2.23, "gap_is_direct": false, "least_direct_gap_eV": 2.36, "density_g_per_cm3": 5.61, "volume_Å3_per_atom": 13.41, "magnetic_order": "none", "formation_energy_with_spin_orbit_eV_per_atom": -1.204, "band_gap_with_spin_orbit_eV": 2.23, "least_direct_gap_with_spin_orbit_eV": 2.36, "dimensions_of_bonding": 3, "is_polar": true, "nearest_neighbours_Å": {"Te–O": 1.82, "Zn–O": 1.9}, "neighbours": {"Zn1 and Zn2": "4 O at 1.90 to 2.03 Å [ZnO₄, with angles of 77 to 125°]", "Zn3": "5 O (4 at 1.93 to 2.05 and 1 at 2.32 Å) [distorted ZnO₅ trigonal bipyramid]", "Zn4": "6 O at 1.99 to 2.25 Å [ZnO₆ octahedron, uneven bonds, angles 75 to 107°]", "Te1 and Te4": "5 O at 1.82 to 1.95 Å", "Te2": "4 O at 1.88 to 2.16 Å", "Te3": "4 O (3 at 1.88 to 1.95 and 1 at 2.49 Å) [TeO₃ trigonal pyramid]", "O1": "2 Te at 1.94 and 1.95 Å (140° apart)", "O2, O4, O5, O8, O10 and O11": "1 Te at 1.88 to 1.94 Å and 2 Zn at 1.91 to 2.10 Å", "O3": "2 Te at 1.92 and 2.16 Å and 1 Zn at 2.32 Å", "O6": "2 Te at 1.95 and 2.13 Å and 1 Zn at 2.00 Å", "O7": "2 Te at 1.86 and 2.49 Å and 1 Zn at 2.25 Å", "O9, O12 and O14": "1 Te at 1.82 to 1.88 Å and 1 Zn at 1.90 to 2.01 Å (Te–O–Zn 138 to 145°)", "O13": "1 Te at 1.85 Å and 1 Zn at 2.21 Å (Te–O–Zn 120°)"}, "shortest_distances_of_other_pairs_Å": {"Zn–Zn": 3.42}, "lowest_mixture_of_other_formulas": [{"formula": "Zn3TeO6", "space_group": "C2/c", "share_of_atoms": 0.455, "formation_energy_eV_per_atom": -1.472, "structure_is_by_analogy": true}, {"formula": "ZnTeO4", "space_group": "Pbcn", "share_of_atoms": 0.273, "formation_energy_eV_per_atom": -1.255, "structure_is_by_analogy": true}, {"formula": "TeO2", "space_group": "P4_32_12", "share_of_atoms": 0.273, "formation_energy_eV_per_atom": -1.056, "structure_is_from": "the Materials Project"}], "energy_above_that_mixture_meV_per_atom": 85}, "notes_on_the_results": {"notes": ["Through its 4 to 6 O, each Zn shares edges with 0 to 2 Te, and corners with 3 Zn (Zn–O–Zn 117 to 133°) and 3 to 6 Te. Through its 4 to 5 O, each Te shares an edge with 0 to 1 Zn, and corners with 3 to 5 Zn and 2 Te (Te–O–Te 112 to 140°).", "No moments survive from a start with parallel spins.", "The band gap is indirect, from a point near k = (0.4, 0.33, −0.56) to Γ. The least direct gap lies at Γ. Here k is in the reciprocal axes of the conventional cell."]}, "run_times": {"relaxation_and_ground_state": ["The learned potential PET-MAD, first guess at the structure, which DFT may not use (22 atoms): 22 s on 4 vCPUs (AMD EPYC).", "Our DFT code, r²SCAN single point, 2 runs (22 atoms): 13 s (36 k-points, spin-polarised) and 24 s (140 k-points) on 16 vCPUs (AMD EPYC).", "Our DFT code, r²SCAN single point (22 atoms, 24 k-points): 17 s on 4 vCPUs (AMD EPYC).", "Our DFT code, r²SCAN relaxation (22 atoms, 36 k-points, 10 steps): 29 s on 16 vCPUs (AMD EPYC).", "Our DFT code, r²SCAN single point with band energies, 2 runs (22 atoms, 36 k-points): 12 s (bands at 30 k-points) and 28 s (bands at 140 k-points) on 16 vCPUs (AMD EPYC).", "Our DFT code, r²SCAN+SOC single point with band energies (22 atoms, 24 k-points, bands at 13 k-points): 25 s on 16 vCPUs (AMD EPYC).", "Together these used 38 vCPU-minutes."]}}